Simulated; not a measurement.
{"formula": "Na2S5", "space_group": "Pnma", "property": "large polarons", "method": {"name": "r²SCAN, by Fröhlich's model and Feynman's solution of it, from the band masses, the Born charges and the vibrations at Γ", "program": "dft", "known_error": "In our tests on six simple semiconductors and halides, the electrons' coupling lay within 20% of the value that follows from measurements in five (listed by Devreese, arXiv:cond-mat/0004497) and was half of it in CuCl (whose measured phonon we took from memory), and holes, edges of d or f bands and compounds of Pb, Bi or Po weren't tested."}, "notes": ["Masses are in electron masses, at the polar phonons' energy from each band edge, and α is the Fröhlich coupling. The model leaves out short-range forces, which can trap a carrier whatever its α.", "Here k is in the reciprocal vectors of the cell that is given.", "The remaining notes are on the crystal's structure and ground state.", "The gap in r²SCAN is typically 20 to 30% too narrow, by our tests."], "values": {"electron_frohlich_coupling": 2.97, "electron_polaron_binding_meV": 74, "electron_polaron_mass_m_e": 3.2, "hole_frohlich_coupling": 3.0, "hole_polaron_binding_meV": 75, "hole_polaron_mass_m_e": 3.3, "mean_longitudinal_polar_phonon_meV": 24}, "structure": {"cell": {"a": 7.689, "b": 14.558, "c": 5.806}, "sites": [["Na", "4a", 0, 0, 0], ["Na", "4c", 0.0542, 0.25, 0.2085], ["S", "4c", 0.3591, 0.25, 0.7252], ["S", "8d", 0.0424, 0.6342, 0.3877], ["S", "8d", 0.2031, 0.6027, 0.6617]], "relaxed_in": "r²SCAN", "starting_structure": "a measured one from the Crystallography Open Database"}, "ground_state": {"method": "r²SCAN", "program": "dft", "energy_above_hull_meV_per_atom": 0, "magnetic_order": "none"}, "notes_on_the_results": {"notes": ["ε∞ is 3.99 and ε₀ is 6.31, and 1/ε∞ − 1/ε₀, as a mean over directions, is 0.0923. The longitudinal polar modes that screen most lie between 14 and 28 meV.", "Electrons, at a point near k = (0, 0, 0.33): the conductivity mass is 1.5, and α uses ⟨√m⟩² = 1.7. Summed over the polar modes, α is 2.97, and with a mean phonon of 24 meV the length √(ħ/2mω) is 9.7 Å. The polaron is bound by 73.8 meV, and its mass is 3.2. With the band's anisotropy, the coupling is taken to add to the polaron's mass as α = 3.35 would in a round band. By direction and band, the masses run from about 1.0 to 4.8 or more, so one mass stands for them only roughly.", "Holes, at a point near k = (0, 0, 0.27): the conductivity mass is 1.7, and α uses ⟨√m⟩² = 1.8. Summed over the polar modes, α is 3.00, and with a mean phonon of 24 meV the length √(ħ/2mω) is 9.5 Å. The polaron is bound by 74.7 meV, and its mass is 3.3. At 0.29 Å⁻¹ from this edge the band is still within 0.04 eV of it, where even the heaviest fitted mass would put it 0.13 eV away. So the band is flatter along that way than the model takes it to be, or has another valley there, and these carriers' values are rough."]}, "run_times": {"this_property": ["r²SCAN DFPT Γ-point phonons, permittivity and Born charges with their ground state (28 atoms, 24 k-points, further k-points of its own for the field's response): 77 s on 16 vCPUs (AMD EPYC).", "r²SCAN single point with band energies, 2 runs (28 atoms, 18 k-points, bands at 105 k-points): 30 to 57 s each on 16 vCPUs.", "Together these used 44 vCPU-minutes."]}}